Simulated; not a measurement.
{"formula": "Mg3Ir2In3", "space_group": "P-62m", "property": "plasma frequency and Fermi velocity", "method": {"name": "r²SCAN", "program": "The DFT code and BoltzTraP2 26.3.1", "known_error": "In our tests on 28 metals, its plasma frequencies missed the measured ones by 13% in the median and were mostly too high, most of all in the magnets Fe and FeSn, at 1.7 and 2.6 times the measured."}, "notes": ["BoltzTraP2 interpolated the bands from 756 irreducible k-points. The sums over the Fermi surface are at 300 K, without spin–orbit coupling. The plasma frequency is Drude's, unscreened. All electrons are taken to have one mean free path λ, which isn't calculated. Correlations that make electrons heavier are left out."], "structure": {"cell": {"a": 7.464, "c": 3.127}, "sites": [["Mg", "3f", 0.4078, 0, 0], ["Ir", "2d", "1/3", "2/3", 0.5], ["In", "3g", 0.7465, 0, 0.5]], "relaxed_in": "r²SCAN", "starting_structure": "a calculated one from the Alexandria database"}, "values": {"plasma_frequency_eV": 5.54, "rms_fermi_velocity_1e5_m_per_s": 7.78, "resistivity_times_mean_free_path_1e-16_ohm_m2": 13.5, "lowest_plasma_frequency_eV": 4.45, "highest_plasma_frequency_eV": 6.01, "resistivity_times_mean_free_path_along_best_axis_1e-16_ohm_m2": 12.3, "resistivity_times_mean_free_path_along_worst_axis_1e-16_ohm_m2": 17.0}, "ground_state": {"method": "r²SCAN", "program": "dft", "energy_above_hull_meV_per_atom": 84, "magnetic_order": "none"}, "notes_on_the_results": {"notes": ["The plasma frequency is 6.01 eV in the ab plane and 4.45 along c, with a root mean square of 5.54. On their own k-mesh, these sums have 0.37 states per eV and atom at the Fermi level.", "The resistivity times λ is 12.3 × 10⁻¹⁶ Ω m² in the ab plane and 17.0 along c, with a harmonic mean of 13.5."]}, "run_times": {"this_property": ["r²SCAN single point with band energies, 2 runs (8 atoms, 351 k-points): 35 s (bands at 132 k-points) and 36 s (bands at 64 k-points) on 4 vCPUs (Intel Xeon).", "r²SCAN single point with band energies, 5 runs (8 atoms, 351 k-points): from 9 s (bands at 300 k-points) to 30 s (bands at 320 k-points) on 16 vCPUs, summing to 92 s.", "BoltzTraP2, band interpolation and Boltzmann transport, 4 runs (8 atoms): from 7 s (5 bands, 64 irreducible k-points) to 11 s (6 bands, 756 irreducible k-points) on 4 vCPUs (AMD EPYC), summing to 33 s.", "Together these used 31 vCPU-minutes."]}}